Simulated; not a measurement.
{"material": "amorphous Ge₃₉Sb₂₅S₂₁Se₁₅", "family": "selector and phase-change alloys", "design": {"base": "Ge", "second": "Se", "second_percent": 15, "third": "S", "third_percent": 21, "fourth": "Sb", "fourth_percent": 25}, "nominal_atomic_percent": {"Ge": 39.0, "S": 21.0, "Sb": 25.0, "Se": 15.0}, "method": "One cell of this glass, which learned potentials quenched from the melt and DFT then relaxed. One cell's values scatter about the glass's. The melts were cooled under a load, which was chosen to bring six trial glasses near their measured densities. So fast a quench leaves more disorder than a real glass has, and the composition may really crystallise or unmix. VASP then calculated the cells in r²SCAN+rVV10 at one k-point, without spin. A cell counts as relaxed if no force is over 0.15 eV/Å. A learned potential proposes how the ions follow a strain or a field, and directions in which it slides are pinned. That can leave one cell's modulus a fifth too high. The moduli are Voigt's averages, an upper bound. Neighbours are counted within 0.4 Å of the sum of their covalent radii but not across four-membered rings, and their means are over the atoms. The mean bond length averages each kind of bond's median. The formation energy is from the elements' crystals and molecules, whose runs had their own cutoff and k-meshes, with no correction. The electrons' responses are plain r²SCAN's. The spectrum is of independent electrons on a finer mesh, with the empty bands raised by HSE06's shift. Tauc's line is fitted where α is 100,000 to 400,000 per cm. The index is at 1550 nm, from that spectrum alone. The index leaves out the defects' absorption, below the Tauc gap or under 0.25 eV in r²SCAN. A nearly gapless cell's index can be a fifth from the others'.", "check_against_measurements": {"summary": "Against measurements on chalcogenide films and glasses, this method's mean error, and its root-mean-square error in a change, were: density 3% low and 4% (32 cases, and 1 with no value); Young's modulus 14% low and 20% (32 cases); index 7% high and 11% (18 cases); dielectric constant κ 4% high and 24% (8 cases, and 2 with no value); Tauc gap 22% low and 29% (27 cases). Over amorphous materials of all sorts, they were 1% high and 2% for 50 bond lengths, and 1% high and 13% for 53 coordination numbers. Between like materials the Tauc gap did no better than predicting no change. There were too few cases to judge dielectric constant κ. No formation energy or thermal conductivity was compared.", "properties": {"density": {"bar": "met", "least_change_taken_as_resolved": "10%"}, "Young's modulus": {"bar": "missed, with an error in a change of 20%, against a bar of 13% and 44% for predicting no change", "least_change_taken_as_resolved": "22%"}, "refractive index": {"bar": "missed, with an error in a change of 11%, against a bar of 3.5% and 22% for predicting no change", "least_change_taken_as_resolved": "13%"}, "mean bond length": {"bar": "missed, with an error in a change of 2.7% among films, against a bar of 2% and 22% for predicting no change", "least_change_taken_as_resolved": "4%"}, "mean coordination number": {"bar": "missed, with an error in a change of 13% (15% among films), against a bar of 10% and 69% for predicting no change", "least_change_taken_as_resolved": "17%"}}, "failed": {"Tauc gap, between like materials": "an error in a change of 29%, against a bar of 9% and 24% for predicting no change"}}, "atoms_in_the_cell": {"Ge": 40, "S": 21, "Sb": 26, "Se": 15}, "density_g_per_cm3": 4.823, "youngs_modulus_gpa": 33.866, "mean_coordination": 3.0, "mean_bond_length_angstrom": 2.526, "formation_energy_ev_per_atom": -0.044, "refractive_index": 4.222, "tauc_gap_ev": 0.602, "bulk_modulus_gpa": 26.403, "shear_modulus_gpa": 13.165, "hse06_gap_between_levels_at_gamma_ev": 0.292, "failures": ["It gave no response to a field. Its gap in r²SCAN is under 0.25 eV, which is too narrow for a finite field."], "structure_from_the_learned_potential": {"cubic_cell_side_angstrom": 13.913, "positions_angstrom": {"Ge": [[11.501, 8.502, 8.019], [3.33, 6.051, 12.104], [3.501, 11.0, 5.072], [12.822, 11.648, 5.871], [4.9, 0.929, 3.009], [2.495, 3.71, 12.158], [3.657, 9.694, 13.067], [12.179, 3.468, 2.365], [3.389, 8.16, 7.414], [6.873, 11.683, 3.029], [13.548, 7.731, 11.236], [4.454, 11.238, 2.776], [5.436, 3.684, 0.094], [3.924, 0.267, 7.29], [10.408, 10.804, 0.9], [5.906, 6.962, 2.864], [8.876, 4.657, 1.776], [10.898, 8.414, 0.393], [10.477, 4.105, 6.274], [0.285, 1.123, 12.183], [1.819, 6.944, 10.383], [12.08, 11.801, 13.244], [2.499, 0.156, 13.218], [5.749, 7.718, 6.695], [9.528, 9.494, 4.34], [12.205, 0.29, 13.578], [12.287, 3.107, 7.639], [8.991, 10.274, 11.302], [4.004, 0.598, 11.191], [7.169, 10.711, 13.006], [6.863, 12.775, 9.537], [11.59, 1.825, 9.637], [0.22, 10.679, 13.873], [13.341, 5.348, 8.345], [9.331, 2.422, 4.876], [10.725, 6.346, 1.728], [12.281, 4.709, 4.503], [12.199, 0.124, 5.314], [8.795, 3.223, 8.287], [5.961, 3.642, 11.5]], "S": [[6.537, 13.723, 4.069], [3.961, 4.593, 4.31], [12.245, 5.014, 0.711], [3.884, 13.205, 1.817], [7.486, 8.395, 2.035], [12.96, 7.151, 6.949], [0.328, 3.387, 11.863], [5.312, 5.834, 11.087], [3.51, 9.618, 1.554], [2.599, 8.793, 9.448], [13.527, 1.638, 6.387], [1.916, 5.538, 1.52], [10.863, 11.263, 3.097], [1.819, 11.09, 12.37], [3.114, 2.446, 13.895], [7.724, 10.784, 4.889], [5.078, 11.54, 12.719], [3.682, 2.416, 6.774], [4.924, 8.103, 4.536], [0.572, 4.622, 5.1], [7.646, 4.961, 13.901]], "Sb": [[2.098, 6.161, 3.91], [9.369, 0.645, 8.688], [4.179, 6.118, 0.758], [4.72, 11.066, 9.889], [6.755, 3.049, 4.876], [2.862, 2.359, 4.422], [8.251, 12.386, 0.825], [6.694, 4.518, 7.324], [10.847, 3.103, 11.886], [13.553, 8.038, 0.021], [9.415, 7.787, 12.237], [9.829, 2.184, 2.241], [8.113, 9.883, 8.834], [12.624, 0.034, 2.432], [0.864, 11.927, 2.286], [6.858, 8.129, 13.557], [8.804, 6.309, 6.394], [1.57, 9.27, 5.734], [9.386, 7.267, 8.982], [8.546, 4.361, 10.646], [13.144, 10.084, 3.721], [11.078, 11.838, 10.791], [5.151, 10.391, 7.062], [9.597, 13.9, 5.872], [12.95, 9.892, 9.707], [0.812, 11.244, 7.692]], "Se": [[0.203, 2.129, 2.121], [2.539, 13.183, 5.578], [6.119, 8.81, 10.074], [3.907, 2.85, 10.296], [12.168, 5.928, 10.41], [1.777, 5.293, 8.667], [10.782, 10.408, 6.591], [13.407, 0.344, 10.03], [7.583, 5.29, 3.726], [10.008, 0.759, 12.733], [6.265, 13.851, 7.431], [6.435, 2.013, 1.453], [6.39, 0.449, 11.347], [2.903, 13.453, 9.312], [11.683, 6.907, 3.829]]}}, "structure_relaxed_by_dft": {"cubic_cell_side_angstrom": 13.976, "positions_angstrom": {"Ge": [[11.574, 8.537, 8.134], [3.311, 5.993, 12.3], [3.464, 11.066, 5.092], [12.88, 11.596, 5.926], [4.922, 1.01, 3.018], [2.506, 3.632, 12.205], [3.773, 9.764, 13.12], [12.188, 3.484, 2.406], [3.388, 7.861, 7.384], [6.876, 11.79, 2.989], [13.691, 7.801, 11.361], [4.429, 11.361, 2.776], [5.514, 3.879, 0.175], [3.893, 0.282, 7.262], [10.532, 10.813, 0.888], [6.072, 7.193, 2.605], [8.896, 4.725, 1.859], [11.02, 8.446, 0.366], [10.607, 4.193, 6.248], [0.273, 1.078, 12.173], [1.89, 7.0, 10.521], [12.175, 11.884, 13.283], [2.515, 0.118, 13.224], [5.816, 7.841, 6.465], [9.422, 9.447, 4.207], [12.255, 0.31, 13.667], [12.305, 3.174, 7.708], [9.075, 10.413, 11.294], [4.08, 0.552, 11.198], [7.244, 10.838, 13.018], [6.829, 12.657, 9.403], [11.55, 1.84, 9.635], [0.251, 10.756, 13.873], [13.389, 5.384, 8.517], [9.361, 2.478, 4.972], [10.739, 6.387, 1.718], [12.356, 4.767, 4.506], [12.24, 0.051, 5.433], [8.841, 3.19, 8.337], [6.004, 3.734, 11.654]], "S": [[6.618, 13.851, 3.984], [3.918, 4.75, 4.333], [12.216, 4.984, 0.709], [3.799, 13.367, 1.895], [7.947, 8.557, 2.084], [13.06, 7.181, 7.093], [0.332, 3.331, 11.863], [5.323, 5.919, 11.307], [3.447, 9.775, 1.525], [2.756, 8.728, 9.416], [13.533, 1.664, 6.353], [1.621, 4.912, 1.614], [10.927, 11.187, 3.126], [1.828, 10.982, 12.299], [3.049, 2.308, 13.928], [7.772, 10.909, 4.846], [5.155, 11.68, 12.814], [3.678, 2.462, 6.771], [4.928, 8.165, 4.364], [0.524, 4.702, 5.223], [7.645, 5.058, 0.052]], "Sb": [[1.94, 6.117, 3.74], [9.3, 0.593, 8.784], [3.778, 5.999, 0.978], [4.65, 11.043, 9.896], [6.792, 3.187, 4.951], [2.901, 2.474, 4.412], [8.397, 12.406, 0.843], [6.821, 4.669, 7.4], [10.892, 3.123, 11.899], [13.676, 8.13, 0.076], [9.491, 7.926, 12.255], [9.821, 2.221, 2.329], [8.198, 9.886, 8.834], [12.587, 13.968, 2.55], [0.805, 12.006, 2.27], [7.014, 8.265, 13.715], [8.976, 6.376, 6.419], [1.597, 9.253, 5.766], [9.482, 7.218, 9.088], [8.649, 4.38, 10.628], [13.248, 10.077, 3.729], [11.182, 11.972, 10.823], [5.097, 10.386, 7.084], [9.61, 0.004, 5.929], [13.045, 9.944, 9.796], [0.842, 11.214, 7.754]], "Se": [[0.12, 2.078, 2.208], [2.438, 13.211, 5.617], [6.167, 8.847, 10.053], [3.957, 2.838, 10.378], [12.313, 5.964, 10.635], [1.769, 5.275, 8.873], [10.841, 10.379, 6.644], [13.428, 0.378, 10.006], [7.596, 5.426, 3.781], [10.03, 0.795, 12.823], [6.196, 13.721, 7.261], [6.417, 2.081, 1.45], [6.469, 0.354, 11.173], [2.903, 13.558, 9.308], [11.734, 6.969, 3.823]]}}, "run_times": ["melt and quench on a learned NEP in LAMMPS, and an anneal on PET-MAD-S 1.6, 6 runs (98 to 102 atoms): 1,167 to 1,665 s each on 4 vCPUs (AMD EPYC).", "r²SCAN+rVV10 relaxation in VASP, 6 runs (98 to 102 atoms): 914 to 2,158 s each on 16 vCPUs (AMD EPYC).", "r²SCAN response to a field in VASP, 2 runs (98 to 102 atoms): 2,520 to 5,733 s each on 16 vCPUs (AMD EPYC).", "r²SCAN+rVV10 force constants in VASP, 2 runs (98 to 102 atoms): 490 to 626 s each on 16 vCPUs (AMD EPYC).", "r²SCAN+rVV10 elastic constants in VASP, 6 runs (98 to 102 atoms): 631 to 1,613 s each on 16 vCPUs (AMD EPYC, Intel Xeon).", "HSE06 levels in VASP, 4 runs (98 to 102 atoms): 174 to 224 s each on 16 vCPUs (AMD EPYC, Intel Xeon).", "r²SCAN optical spectrum in VASP, 4 runs (98 to 102 atoms): 306 to 1,028 s each on 16 vCPUs (AMD EPYC, Intel Xeon).", "r²SCAN response to a field in VASP, with no result, 2 runs: 101 to 136 s each on 16 vCPUs (AMD EPYC)."]}